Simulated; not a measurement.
{"formula": "Ru2NbAl", "space_group": "Fm-3m", "property": "Seebeck coefficient against doping and temperature", "of": {"carriers": "electrons"}, "method": {"name": "Boltzmann equation at a constant relaxation time, on HSE06's bands with spin–orbit coupling, as our own script fitted them to its levels and r²SCAN's", "program": "The DFT code and BoltzTraP2 26.3.1", "known_error": "In our tests on five undoped semimetals at 300 K, it had the wrong sign in two, and missed the measured coefficients by 8 to 79 μV/K, while it gave another, Fe₂VAl, a false gap of about 1 eV. In later tests with the DFT code on ScAs and WSi₂, whose bands overlap by over 1 eV, it had the right signs, and missed their small coefficients by up to 7 μV/K. Our only test on a doped crystal whose bands overlap by over 0.1 eV in r²SCAN was Cu₃SbSe₄, which is really a semiconductor, and there it missed measured coefficients by up to 370 μV/K."}, "notes": ["BoltzTraP2 interpolated the bands from 91 k-points that symmetry leaves distinct, and misses further points near the edges by about 2 meV.", "In an intermetallic compound of a transition metal, HSE06 can make the gap far too wide.", "The undoped values hang on the gap, and the coefficient above all on the assumption that electrons and holes have the same relaxation time.", "Each mass is that of one parabolic band with as many electrons and the same conductivity or Seebeck coefficient. Those are of the electrons alone, and count the undoped crystal's own among them.", "While one sign of carrier conducts, the coefficient depends on how the relaxation time changes with energy, and not on its length. The second set of values has scattering in proportion to the density of states, which in doped crystals missed measurements by more, nearly always falling short, and sometimes had the wrong sign.", "The highest power factor is sought among the dopings of 10¹⁷ to 10²¹ per cm³ that give the coefficient the carriers' own sign, and leave the Fermi level within 0.5 eV of the gap.", "Doping only moves the Fermi level in the static crystal's bands, which is crude at 10²¹ per cm³. Phonon drag and polarons are left out, and whether the crystal can be so doped or so heated isn't calculated."], "caution": "Some of these results are doubtful; see the notes after them.", "values": {"net_doping_per_cm3": [1e+18, 1e+19, 1e+20, 1e+21], "seebeck_coefficient_microvolt_per_K": {"300 K": [-344, -184, -64, null], "600 K": [-79, -210, -121, null], "900 K": [-18, -80, -158, null]}, "seebeck_coefficient_with_scattering_by_density_of_states_microvolt_per_K": {"300 K": [-289, -124, -28, null], "600 K": [-152, -175, -63, null], "900 K": [-105, -124, -93, null]}, "conductivity_over_relaxation_time_1e18_per_ohm_m_s": {"300 K": [0.16, 1.4, 11, null], "600 K": [0.87, 1.5, 10, null], "900 K": [3.0, 3.2, 9.8, null]}, "undoped_seebeck_coefficient_microvolt_per_K": {"300 K": -134, "600 K": -47, "900 K": -10}, "undoped_seebeck_coefficient_with_scattering_by_density_of_states_microvolt_per_K": {"300 K": -241, "600 K": -139, "900 K": -102}, "undoped_conductivity_over_relaxation_time_1e18_per_ohm_m_s": {"300 K": 0.045, "600 K": 0.85, "900 K": 3.0}, "undoped_carriers_of_each_sign_per_cm3": {"300 K": 2e+17, "600 K": 4.2e+18, "900 K": 1.6e+19}, "fermi_level_above_the_conduction_band_bottom_eV": {"300 K": [-0.04, 0.03, 0.16, null], "600 K": [-0.07, -0.02, 0.14, null], "900 K": [-0.06, -0.04, 0.11, null]}, "conductivity_mass_in_electron_masses": {"300 K": [0.19, 0.2, 0.26, null], "600 K": [0.23, 0.23, 0.27, null], "900 K": [0.27, 0.27, 0.3, null]}, "seebeck_mass_in_electron_masses": {"300 K": [0.37, 0.39, 0.47, null], "600 K": [0.43, 0.44, 0.49, null], "900 K": [0.49, 0.49, 0.52, null]}, "highest_power_factor_over_relaxation_time_1e10_W_per_m_K2_s": {"300 K": 5.3, "600 K": 15, "900 K": 28}, "doping_at_that_power_factor_per_cm3": {"300 K": 3e+19, "600 K": 1e+20, "900 K": 3e+20}, "seebeck_coefficient_at_that_power_factor_microvolt_per_K": {"300 K": -124, "600 K": -123, "900 K": -111}, "gap_of_these_bands_eV": 0.19}, "structure": {"cell": {"a": 6.154}, "sites": [["Ru", "8c", 0.25, 0.25, 0.25], ["Nb", "4a", 0, 0, 0], ["Al", "4b", 0.5, 0.5, 0.5]], "relaxed_in": "r²SCAN", "starting_structure": "a measured one from the Crystallography Open Database"}, "ground_state": {"method": "r²SCAN", "program": "dft", "energy_above_hull_meV_per_atom": 0, "magnetic_order": "none"}, "notes_on_the_results": {"notes": ["The bands are r²SCAN's, corrected by a fit to HSE06's own levels at 58 k-points. Near the edges the fit misses a point that is left out of it by about 6 meV, on average.", "The bands have a gap of 0.19 eV, against an overlap of 0.21 eV in r²SCAN with spin–orbit coupling.", "Within 0.3 eV of their bottom, the conduction bands have minima at X (3 valleys). Valleys with a barrier of under 15 meV between them count as one.", "If the real crystal has a gap, even HSE06 may leave it too narrow or closed, since the structure was relaxed without one, which can move the bonds that set it.", "The undoped crystal's own electrons and holes change the coefficient by 10 μV/K or more up to 10¹⁸ per cm³ at 300 K, up to 10¹⁹ at 600 K and up to 10²⁰ at 900 K, and the second set's often at heavier doping and lower temperature too. Those values hang on the gap, and on giving electrons and holes the same relaxation time.", "A null Seebeck coefficient at one doping is where the Fermi level would lie over 0.5 eV beyond the gap, which wasn't calculated."]}, "run_times": {"this_property": ["r²SCAN+SOC single point with band energies, 5 runs (4 atoms, 1,024 k-points): from 11 s (bands at 10 k-points) to 15 s (bands at 80 k-points) on 4 vCPUs (AMD EPYC), summing to 65 s.", "Gaussian-process model of a hybrid's correction to the bands, 3 runs: 1 to 2 s each on 4 vCPUs (AMD EPYC), summing to 4 s.", "HSE06+SOC single point with band energies, 2 runs (4 atoms, 5×5×5 k-mesh, light settings): 36 s (bands at 20 k-points) and 38 s (bands at 28 k-points) on 16 vCPUs (AMD EPYC).", "BoltzTraP2, band interpolation and Boltzmann transport (4 atoms, 5 bands, 91 irreducible k-points): 12 s on 4 vCPUs (AMD EPYC).", "BoltzTraP2, band interpolation and search for valleys (4 atoms, 5 bands, 91 irreducible k-points): 15 s on 4 vCPUs (AMD EPYC).", "Together these used 26 vCPU-minutes."]}}